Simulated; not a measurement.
{"formula": "YNi5P3", "space_group": "Cmcm", "property": "optical response and colour of a metal", "method": {"name": "r²SCAN", "program": "dft", "known_error": "In our tests on 21 metals, its reflectance near 633 nm missed the measured one by 4 percentage points in the median, but by 19 to 28 in copper, TiN and AuAl₂, and in an earlier test by 38 in VN."}, "notes": ["The spectrum is that of independent particles, without local fields or spin–orbit coupling. The free electrons' damping isn't calculated, but taken as 0.1 eV. The transitions between bands are smeared by 0.1 eV, and their lifetimes, which would smooth peaks and dips, are left out.", "A reflectance is a flat surface's at normal incidence, and the colour is that of its mirror reflection in daylight. They and ε are means over polarisations. The film is free-standing and has that mean ε, and the sunlight is AM1.5G. The sphere is far smaller than the wavelength, and a value for a range is a mean over photon energy.", "The lowest plasmon is taken as the first energy at which ε₁ rises through zero with an ε₂ under 2, or under 5 if that zero is sharp. The strongest peak of energy loss can lie far higher. Over 8 eV ε₁ often grazes zero, so the plasmon can be many eV wide, and another zero could have counted. Its energy hasn't been tested against measurement."], "values": {"unscreened_plasma_energy_of_free_electrons_eV": 2.66, "least_unscreened_plasma_energy_over_polarisations_eV": 2.55, "polarisation_of_plasmon_and_onset": "along a", "lowest_plasmon_eV": 19.05, "interband_onset_eV": null, "reflectance_percent": {"450 nm": 42, "550 nm": 52, "633 nm": 52, "650 nm": 52}, "permittivity_at_633_nm": {"ε1": 1.5, "ε2": 19}, "interband_ε2": {"0.5 eV": 55, "0.75 eV": 41, "1 eV": 31, "1.25 eV": 27, "1.5 eV": 21, "2 eV": 19, "3 eV": 11, "5 eV": 6.9}, "colour_CIELAB": {"L*": 77, "a*": -3, "b*": 9, "C*": 9}, "sunlight_absorbed_by_an_opaque_piece_percent": 46, "daylight_through_a_10_nm_film_percent": 27, "width_of_hyperbolic_range_eV": 0.0, "absorption_of_a_small_sphere_in_water_um2_per_um3": {"400 to 700 nm": 18, "700 to 1350 nm": 5.7}, "mean_interband_ε2_from_800_to_2500_nm": 34}, "structure": {"cell": {"a": 3.544, "b": 11.535, "c": 11.329}, "sites": [["Y", "4c", 0, 0.16, 0.25], ["Ni", "4a", 0, 0, 0], ["Ni", "8f", 0, 0.2005, 0.5727], ["Ni", "8f", 0, 0.4508, 0.1453], ["P", "4c", 0, 0.8821, 0.25], ["P", "8f", 0, 0.3819, 0.542]], "relaxed_in": "r²SCAN", "starting_structure": "a calculated one from the Alexandria database"}, "ground_state": {"method": "r²SCAN", "program": "dft", "energy_above_hull_meV_per_atom": 23, "magnetic_order": "none"}, "notes_on_the_results": {"notes": ["The free electrons' plasma energy is 2.66 eV (2.8 along a, 2.5 along b and 2.6 along c). The plasmon is given for light polarised along a, where the crystal conducts best. That polarisation's ε₁ first rises through zero at 1.13 eV, but with an ε₂ of 21 that is too damped to count as a plasmon. The lowest zero that is sharp, or has little loss, is the plasmon at 19.05 eV.", "For light polarised along a, the ε₂ of the transitions between bands is already over 1 at 0.3 eV, the lowest energy that is looked at, so no onset is given. A clear window, in which it stays under 1 just above the plasmon, is looked for only where the plasmon lies under 5 eV.", "At 633 nm, by axis, ε is 2.3 + 19i along a, −0.87 + 16i along b and 2.9 + 22i along c.", "The absorption of a small sphere of it in water has no strong, clear peak between 0.5 and 5 eV, but rises to 50 μm² per μm³ by 5 eV. The sphere's plasmon needs ε₁ near −3.5 and a small ε₂.", "From 0.44 eV to 2.22 eV, ε₁ is negative for one polarisation and positive for another, and that is the widest of several such stretches. But to count as hyperbolic it has to be larger in size than ε₂ in both, and no such range is 0.05 eV wide. Within that stretch it comes nearest at 0.97 eV, where ε is −8.2 + 25i along a, −1.4 + 42i along b and 9.5 + 30i along c."]}, "run_times": {"this_property": ["r²SCAN single point with independent-particle optics (18 atoms, 288 k-points, 144-point k-mesh for the optics, 251 bands, k·p interpolation between the k-points): 82 s on 16 vCPUs (AMD EPYC)."]}}